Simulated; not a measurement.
{"formula": "YH2Cl", "space_group": "R-3m", "property": "electric field gradients and quadrupole couplings", "method": {"name": "r²SCAN+rVV10", "program": "dft", "known_error": "In our tests on 74 crystals, 83 quadrupole couplings of various elements lay typically 10% from the measured ones, and within 25% four times in five, though small ones can be far off."}, "notes": ["The gradients are for atoms at rest. Vzz is the tensor's principal value of largest size. A coupling is the size of eQVzz/h, for the isotope's tabulated quadrupole moment Q (Stone, IAEA, INDC(NDS)-0833, 2021). A site's number counts its element's sites in the structure's order.", "Our tests had no ²H.", "The remaining notes are on the crystal's structure and ground state.", "The gap in r²SCAN+rVV10 is typically 20 to 30% too narrow, by our tests."], "values": {"sites": {"Y": {"Vzz_1e21_V_per_m2": 3.91, "asymmetry": 0.0}, "H1": {"Vzz_1e21_V_per_m2": 0.23, "asymmetry": 0.0, "isotope": "2H", "quadrupole_coupling_size_MHz": 0.016, "highest_NQR_line_MHz": 0.012}, "H2": {"Vzz_1e21_V_per_m2": -0.56, "asymmetry": 0.0, "isotope": "2H", "quadrupole_coupling_size_MHz": 0.039, "highest_NQR_line_MHz": 0.029}, "Cl": {"Vzz_1e21_V_per_m2": 0.122, "asymmetry": 0.0, "Vzz_axis": "along c (towards a neighbouring H)", "isotope": "35Cl", "quadrupole_coupling_size_MHz": 0.24, "highest_NQR_line_MHz": 0.12}}}, "structure": {"cell": {"a": 3.69, "c": 29.232}, "sites": [["Y", "6c", 0, 0, 0.1115], ["H", "6c", 0, 0, 0.1871], ["H", "6c", 0, 0, 0.4524], ["Cl", "6c", 0, 0, 0.2823]], "relaxed_in": "r²SCAN+rVV10", "starting_structure": "a calculated one, made by putting other elements into a structure from the Materials Project or the Crystallography Open Database and relaxing it with the learned potential PET-OMat"}, "ground_state": {"method": "r²SCAN+rVV10", "program": "dft", "energy_above_hull_meV_per_atom": 0, "magnetic_order": "none"}, "notes_on_the_results": {"notes": ["By Löwdin's projections, Cl's p orbital along the axis of Vzz holds 1.80 electrons, and the two across it 1.80 each on average. These counts move charge from anions to cations, so they compare only between sites with like neighbours, and to about 0.03 electron. In our tests an imbalance of under 0.2 electron followed the gradient poorly."]}, "run_times": {"this_property": ["r²SCAN+rVV10 single point with electric field gradients (8 atoms, 432 k-points): 8 s on 4 vCPUs (Intel Xeon).", "r²SCAN+rVV10 single point (8 atoms, 432 k-points): 17 s on 4 vCPUs (Intel Xeon).", "Together these used 1.7 vCPU-minutes."]}}